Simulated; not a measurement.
{"formula": "Rb3Pr2PmO6", "space_group": "C2/m", "property": "orbital make-up of the electronic states", "method": {"name": "r²SCAN, with Löwdin's projections of the states", "program": "our DFT code", "known_error": "In our tests on 61 crystals, our DFT code and VASP agreed within 0.05 eV on a centre and 1 point on a share nine times in ten, but another choice of orbitals often changes a share by 10 to 60% of itself, and typically moves a centre by 0.1 eV, or by 0.3 for an early metal's d and 0.7 for a metal's p."}, "notes": ["Our DFT code projects the states on free atoms' orbitals, made orthogonal by Löwdin's method, and our own script averages over energy, so counts and shares are approximate.", "A shell's centre is the mean energy of the middle 80% of its filled states, over all its element's atoms, and its marks are the means around their 10% and 90% points. Its count includes its share of the bonds, so a formally empty shell has one too.", "What a shell has below the lowest energy that is counted, as in the 2s bands of N, O and F, is left out, so its count can be short.", "Energies are from the valence-band top, and states are counted down to −12 eV, or −17 for Rb 4p. A shell may have gaps between its marks, so its centre is a mean and needn't be a level. Weight in a distant band can pull a mark far out, and the centre too.", "The shares of the highest filled and the lowest empty state are means over any states that are degenerate with them. Those within 0.3 eV can differ, since a flatter band nearby can outweigh that state.", "The rest of the states lies in shells that aren't named, such as most elements' outer s, or in no orbital, as between the atoms. Most metals' empty p shells aren't projected on, so their neighbours' counts and shares take in part of that weight.", "The d shells of Pr and Pm are wide enough to take in part of the neighbours' states, so their weight in the filled states can be too high.", "These states are calculated without spin–orbit coupling, which would split Rb 4p.", "The remaining notes are on the crystal's structure and ground state.", "Pr and Pm are calculated as trivalent, with their 4f electrons held in the core, so those moments and levels are left out. Their PAW files are pslibrary's, regenerated with an added f projector that was set by agreement with VASP.", "Pr's filled 4f level can really lie above the anions' bands, and narrow the gap greatly.", "The gap in r²SCAN is usually too narrow, unless a real 4f level lies inside it."], "structure": {"cell": {"a": 6.341, "b": 10.982, "c": 6.896, "beta": 107.84}, "sites": [["Rb", "2a", 0, 0, 0], ["Rb", "4g", 0, 0.334, 0], ["Pr", "4h", 0, 0.1667, 0.5], ["Pm", "2d", 0, 0.5, 0.5], ["O", "4i", 0.2324, 0, 0.683], ["O", "8j", 0.2253, 0.3357, 0.683]], "relaxed_in": "r²SCAN", "starting_structure": "a calculated one from the Alexandria database"}, "values": {"filled_shells": {"Rb 4p": {"electrons_per_atom": 5.9, "centre_eV": -9.89, "lower_mark_eV": -10.4, "upper_mark_eV": -9.6}, "Pr 5d": {"electrons_per_atom": 1.3, "centre_eV": -1.39, "lower_mark_eV": -2.0, "upper_mark_eV": -0.6}, "Pm 5d": {"electrons_per_atom": 1.3, "centre_eV": -1.38, "lower_mark_eV": -1.9, "upper_mark_eV": -0.5}, "O 2p": {"electrons_per_atom": 5.0, "centre_eV": -0.85, "lower_mark_eV": -1.7, "upper_mark_eV": -0.1}}, "shares_within_0.3_eV_of_the_valence_band_top_percent": {"O 2p": 94, "Pr 5d": 1, "the rest": 5}, "shares_within_0.3_eV_of_the_conduction_band_bottom_percent": {"Pr 5d": 44, "Pm 5d": 16, "O 2p": 7, "the rest": 34}, "shares_of_the_highest_filled_state_percent": {"O 2p": 97, "the rest": 3}, "shares_of_the_lowest_empty_state_percent": {"Pr 5d": 43, "Pm 5d": 17, "O 2p": 6, "the rest": 34}}, "ground_state": {"method": "r²SCAN", "program": "our DFT code", "energy_above_hull_meV_per_atom": 1, "magnetic_order_without_4f_moments": "none"}, "notes_on_the_results": {"notes": ["The highest energy at which Rb 4p holds most of the states is −9.45 eV, and the next band begins 7.15 eV above that."]}, "run_times": {"this_property": ["Our DFT code, r²SCAN single point with density of states (12 atoms, 100 k-points, 1,089-point k-mesh for the density of states): 39 s on 16 vCPUs (Intel Xeon)."]}}